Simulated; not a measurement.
{"formula": "Ag5Zn2Al5", "space_group": "C2/m", "property": "orbital make-up of the electronic states", "method": {"name": "r²SCAN, with Löwdin's projections of the states", "program": "our DFT code", "known_error": "In our tests on 61 crystals, our DFT code and VASP agreed within 0.05 eV on a centre and 1 point on a share nine times in ten, but another choice of orbitals often changes a share by 10 to 60% of itself, and typically moves a centre by 0.1 eV, or by 0.3 for an early metal's d and 0.7 for a metal's p."}, "notes": ["Our DFT code projects the states on free atoms' orbitals, made orthogonal by Löwdin's method, and our own script averages over energy, so counts and shares are approximate.", "A shell's centre is the mean energy of the middle 80% of its filled states, over all its element's atoms, and its marks are the means around their 10% and 90% points. Its count includes its share of the bonds, so a formally empty shell has one too.", "In our tests against measurement (in arXiv:1505.05245 and arXiv:2007.11150), r²SCAN put the d states of Zn and Cd 1.6 to 3.2 eV too high.", "Energies are from the Fermi level, and states are counted down to −12 eV, or −17 for Zn 3d and Al 3p. A shell may have gaps between its marks, so its centre is a mean and needn't be a level. Weight in a distant band can pull a mark far out, and the centre too.", "Densities of states are of both spins, and are converged to about 5%, except beside narrow peaks and in dips. Those at the Fermi level are averaged over about 0.1 eV, so beside a steep edge they take in its tail."], "caution": "Some of these results are doubtful; see the notes after them.", "values": {"filled_shells": {"Ag 4d": {"electrons_per_atom": 9.8, "centre_eV": -5.78, "lower_mark_eV": -7.0, "upper_mark_eV": -4.4}, "Zn 3d": {"electrons_per_atom": 10.0, "centre_eV": -8.0, "lower_mark_eV": -8.3, "upper_mark_eV": -7.3}, "Al 3p": {"electrons_per_atom": 2.5, "centre_eV": -4.39, "lower_mark_eV": -8.5, "upper_mark_eV": -0.9}}, "states_at_the_fermi_level_per_eV_per_atom": 0.27, "mean_states_per_eV_per_atom_in_ranges_from_the_fermi_level": {"−1.5 to 0 eV": 0.27, "−0.3 to 0 eV": 0.27, "0 to 0.3 eV": 0.29, "0 to 1.5 eV": 0.33}, "shares_at_the_fermi_level_percent": {"Al 3p": 39, "Ag 4d": 8, "the rest": 53}, "states_at_the_fermi_level_per_eV_per_atom_of_its_element": {"Ag 4d": 0.05, "Zn 3d": 0.007, "Al 3p": 0.25}}, "structure": {"cell": {"a": 14.482, "b": 2.853, "c": 10.406, "beta": 116.17}, "sites": [["Ag", "2a", 0, 0, 0], ["Ag", "4i", 0.0332, 0, 0.7506], ["Ag", "4i", 0.1621, 0, 0.4978], ["Zn", "4i", 0.3612, 0, 0.7506], ["Al", "2d", 0, 0.5, 0.5], ["Al", "4i", 0.3004, 0, 0.2505], ["Al", "4i", 0.3324, 0, -0.0015]], "relaxed_in": "r²SCAN", "starting_structure": "a calculated one from the Alexandria database"}, "ground_state": {"method": "r²SCAN", "program": "our DFT code", "energy_above_hull_meV_per_atom": 47, "magnetic_order": "none"}, "notes_on_the_results": {"notes": ["Within 1.5 eV of the Fermi level the density of states, per eV and atom and averaged over about 0.1 eV, is highest (0.36) at +0.85 eV. Within 1.5 eV of the Fermi level it is lowest (0.25) at −1.45 eV.", "The rest of the states lies in shells that aren't named, such as most elements' outer s, or in no orbital, as between the atoms. At the Fermi level it is so large that the named shells are a poor description. Most metals' empty p shells aren't projected on, so their neighbours' counts and shares take in part of that weight."]}, "run_times": {"this_property": ["Our DFT code, r²SCAN single point with density of states (12 atoms, 13×13×13 k-mesh, 24×24×24 k-mesh for the density of states): 4.1 min on 16 vCPUs (AMD EPYC)."]}}